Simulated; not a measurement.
{"formula": "Li6CoO4", "space_group": "P4_2/nmc", "property": "dielectric response", "method": {"name": "r²SCAN+U (U = 2.3 eV on Co) finite displacements for the vibrations and the Born charges, by forces and Berry phases, and HSE06 perturbation theory for the electronic permittivity, at 0 K, in its magnetic order and averaged over that order's domains", "program": "dft", "known_error": "In our tests of this method on magnetic insulators in which HSE06 gave a value, most of them with a U, the electronic permittivity was typically 5% from the measured one (12 crystals, whose mean errors reached 10%), and the static one typically 7% (15, many measured at room temperature, whose mean errors reached 21%)."}, "notes": ["Perturbation theory here doesn't take r²SCAN with spin, so the electronic permittivity is HSE06's, on the same structure.", "The indices and the reflectance, at normal incidence, hold well below the gap and above the vibrations, and the polarisability is by Clausius and Mossotti's relation. A single permittivity is a mean over directions, and the single index and the reflectance follow from the mean electronic permittivity. The principal indices are listed lowest first, and the birefringence is their spread.", "Tensors have x along a and y in the plane of a and b, and a Born tensor is that of the atom at its site's listed position, with a row for each direction of the field. An element's sites are numbered in the structure's order.", "The listed frequencies are harmonic, at Γ and transverse, with each degenerate set given once. Stability away from Γ wasn't calculated.", "The remaining notes are on the crystal's structure and ground state.", "In our tests on oxides, the gap in r²SCAN with a U missed measured ones by 0.5 eV on average, and was about as often too wide as too narrow.", "r²SCAN+U can choose the wrong magnetic order, or give one to a crystal that really has none."], "caution": "The crystal's structure or ground state is in some doubt; see the notes after the results.", "values": {"static_permittivity": 8.49, "electronic_permittivity": 3.02, "ionic_permittivity": 5.47, "refractive_index": 1.74, "principal_refractive_indices": [1.71, 1.75, 1.75], "birefringence": 0.04, "reflectance_below_the_gap": 0.073, "electronic_polarisability_Å3_per_formula_unit": 9.38, "static_permittivity_tensor": [[9.09, 0, 0], [0, 9.09, 0], [0, 0, 7.28]], "electronic_permittivity_tensor": [[3.06, 0, 0], [0, 3.06, 0], [0, 0, 2.92]], "born_charges_e": [{"site": "Li1", "mean": 0.96, "tensor": [[0.99, 0, 0], [0, 0.97, 0], [0, 0, 0.91]]}, {"site": "Li2", "mean": 0.97, "tensor": [[0.97, -0.1, -0.01], [-0.1, 0.97, -0.01], [0.09, 0.09, 0.98]]}, {"site": "Co", "mean": 1.79, "tensor": [[1.93, 0, 0], [0, 1.93, 0], [0, 0, 1.49]]}, {"site": "O", "mean": -1.9, "tensor": [[-1.7, 0, 0], [0, -2.18, -0.37], [0, -0.26, -1.81]]}], "infrared_active_frequencies_cm-1": [212, 216, 247, 302, 309, 398, 402, 457, 463, 506, 528, 672, 688], "permittivity_that_each_adds": [0.11, 1.41, 0.03, 0.31, 0.2, 0.17, 0.29, 0.45, 1.14, 0.86, 0.44, 0.0, 0.06], "other_optical_frequencies_cm-1": [153, 175, 213, 221, 258, 268, 279, 289, 293, 315, 346, 368, 375, 395, 397, 400, 406, 430, 439, 447, 470, 482, 490, 498, 529, 572, 582, 594, 594, 603, 655, 688, 696], "highest_polar_longitudinal_frequency_cm-1": 747}, "structure": {"origin_choice": 2, "cell": {"a": 6.503, "c": 4.622}, "sites": [["Li", "4d", 0.25, 0.25, 0.2055], ["Li", "8f", 0.5318, 0.4682, 0.25], ["Co", "2a", 0.75, 0.25, 0.75], ["O", "8g", 0.25, 0.0142, 0.4666]], "relaxed_in": "r²SCAN+U (U = 2.3 eV on Co)", "starting_structure": "a calculated one from the Materials Project"}, "ground_state": {"method": "r²SCAN+U", "program": "dft", "energy_above_hull_meV_per_atom": 0, "magnetic_order": "antiferromagnetic"}, "notes_on_the_results": {"notes": ["Of the 5.47 that the ions add to the mean permittivity, 1.41 comes from the vibration at 216 cm⁻¹ (kinetic energy 43% Li, 37% O and 20% Co), 1.14 from that at 463 cm⁻¹ (68% Li and 32% O) and 0.86 from that at 506 cm⁻¹ (51% Li and 47% O). The lowest vibration that adds 0.1 or more is at 212 cm⁻¹ (59% Co, 26% O and 15% Li), and adds 0.11. The polar vibrations' mean frequency, weighted by what each adds and taken over inverse squares, is 318 cm⁻¹.", "The lowest optical vibration's kinetic energy is 93% Co, and the highest one's 62% Li and 38% O.", "The structure's symmetry forbids piezoelectricity.", "For comparison, the crystal was relaxed again and calculated wholly in PBEsol, with a U of 3.32 eV on Co. Its volume there is 0.2% smaller. Its gap on the k-mesh is then 2.75 eV. That gives a mean electronic permittivity of 3.43 and a static one of 9.34, with the lowest vibration at 149 cm⁻¹. That relaxation, and any run in PBEsol with phonons or Berry phases, count in this record's times, but not in its values.", "The remaining notes are on the crystal's structure and ground state.", "The lowest calculated mixture of competing phases rests on the fitted energy of Co, with which that metal's compounds are usually off by 0.1 eV for each of its atoms, and seldom by over 0.3. Alloys and other metal-rich compounds of Co are left out in r²SCAN+U, and one of them might lower the mixture."]}, "run_times": {"this_property": ["r²SCAN+U finite-difference Γ-point phonons with their ground state (44 atoms, 3×3×3 k-mesh, spin-polarised): 6.3 min on 16 vCPUs (AMD EPYC).", "r²SCAN+U single point with Berry-phase polarisation, 18 runs (44 atoms, 3×3×3 k-mesh, spin-polarised): 8 to 36 s each on 16 vCPUs (AMD EPYC), summing to 6.8 min.", "HSE06 single point (44 atoms, 2×2×2 k-mesh, spin-polarised): 2.5 min on 16 vCPUs (AMD EPYC).", "HSE06 DFPT permittivity and Born charges with their ground state (44 atoms, 2×2×2 k-mesh, further k-points of its own for the field's response, spin-polarised): 3.1 min on 32 vCPUs (AMD EPYC).", "PBEsol+U single point, 2 runs (44 atoms, 3×3×3 k-mesh, spin-polarised): 12 to 16 s each on 4 vCPUs (AMD EPYC).", "PBEsol+U single point (44 atoms, 5×5×5 k-mesh, spin-polarised): 13 s on 16 vCPUs (AMD EPYC).", "PBEsol+U search for the lowest filling of the orbitals (44 atoms, 2×2×2 k-mesh, spin-polarised, light settings): 52 s on 4 vCPUs (AMD EPYC).", "PBEsol+U relaxation (44 atoms, 3×3×3 k-mesh, spin-polarised, 5 steps): 12 s on 16 vCPUs (AMD EPYC).", "PBEsol+U single point with band energies, 2 runs (44 atoms, 5×5×5 k-mesh, spin-polarised): 13 s (bands at 3 k-points) and 27 s (bands at 44 k-points) on 16 vCPUs (AMD EPYC).", "PBEsol+U DFPT Γ-point phonons, permittivity and Born charges with their ground state (44 atoms, 45 k-points, further k-points of its own for the field's response, spin-polarised): 2.8 min on 16 vCPUs (AMD EPYC).", "Together these used 7.0 vCPU-hours."]}}